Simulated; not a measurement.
{"formula": "YPtAu2", "space_group": "Cmcm", "property": "plasma frequency and Fermi velocity", "method": {"name": "r²SCAN", "program": "The DFT code and BoltzTraP2 26.3.1", "known_error": "In our tests on 28 metals, its plasma frequencies missed the measured ones by 13% in the median and were mostly too high, most of all in the magnets Fe and FeSn, at 1.7 and 2.6 times the measured."}, "notes": ["BoltzTraP2 interpolated the bands from 248 irreducible k-points. The sums over the Fermi surface are at 300 K, without spin–orbit coupling. The plasma frequency is Drude's, unscreened. All electrons are taken to have one mean free path λ, which isn't calculated. Correlations that make electrons heavier are left out."], "values": {"plasma_frequency_eV": 4.29, "rms_fermi_velocity_1e5_m_per_s": 6.83, "resistivity_times_mean_free_path_1e-16_ohm_m2": 19.0, "lowest_plasma_frequency_eV": 2.84, "highest_plasma_frequency_eV": 5.51, "resistivity_times_mean_free_path_along_best_axis_1e-16_ohm_m2": 12.7, "resistivity_times_mean_free_path_along_worst_axis_1e-16_ohm_m2": 37.4}, "structure": {"cell": {"a": 4.156, "b": 9.927, "c": 7.761}, "sites": [["Y", "4c", 0, 0.0627, 0.25], ["Pt", "4c", 0, 0.7667, 0.25], ["Au", "8f", 0, 0.3695, 0.0571]], "relaxed_in": "r²SCAN", "starting_structure": "a calculated one from the Alexandria database"}, "ground_state": {"method": "r²SCAN", "program": "dft", "energy_above_hull_meV_per_atom": 78, "magnetic_order": "none"}, "notes_on_the_results": {"notes": ["The plasma frequency is 5.51 eV along c, 4.09 along a and 2.84 along b, with a root mean square of 4.29. On their own k-mesh, these sums have 0.30 states per eV and atom at the Fermi level.", "The resistivity times λ is 12.7 × 10⁻¹⁶ Ω m² along c, 18.9 along a and 37.4 along b, with a harmonic mean of 19.0."]}, "run_times": {"this_property": ["r²SCAN single point with band energies (8 atoms, 288 k-points, bands at 90 k-points): 19 s on 4 vCPUs (AMD EPYC).", "r²SCAN single point with band energies, 2 runs (8 atoms, 288 k-points): 8 s (bands at 248 k-points) and 12 s (bands at 320 k-points) on 16 vCPUs (AMD EPYC).", "BoltzTraP2, band interpolation and Boltzmann transport, 2 runs (8 atoms, 6 bands): 10 s (90 irreducible k-points) and 10 s (248 irreducible k-points) on 4 vCPUs (AMD EPYC).", "Together these used 7.9 vCPU-minutes."]}}